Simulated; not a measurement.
{"formula": "BaZnF4", "space_group": "Cmc2_1", "property": "surface energy and band edges", "of": {"face": "(1 0 0)", "termination": "BaZnF4, with BaZnF4 at 2.11 Å beneath it as cut"}, "method": {"name": "r²SCAN on a slab, with HSE06 for the band edges that are marked so", "program": "dft", "known_error": "In our tests on ten faces, ionisation energies were on average 0.4 eV off in HSE06 and 0.8 in r²SCAN, and up to 1.1 and 1.7 too low (MgO), and seven faces' affinities 0.3 and 0.4 eV off on average, and up to 0.9 and 1.2; the surface energy is untested."}, "notes": ["The band edges are the crystal's own, and leave out the face's states in the gap.", "The cut breaks 14.2 Ba–F (2.64 to 2.83 Å) and 4.7 Zn–F (2.11 Å) bonds per nm², for the two new faces together.", "The slab is bare and stoichiometric. A learned potential (PET-OMat) chose its cut and starting positions, from which r²SCAN relaxed it, with its middle held. A reconstruction may have been missed.", "The remaining notes are on the crystal's structure and ground state.", "The gap of a halide in r²SCAN is typically 25 to 35% too narrow, by our tests."], "structure": {"cell": {"a": 4.212, "b": 14.497, "c": 5.823}, "sites": [["Ba", "4a", 0, 0.1463, 0], ["Zn", "4a", 0, 0.4122, 0.0375], ["F", "4a", 0, 0.0777, 0.5483], ["F", "4a", 0, 0.3012, 0.2394], ["F", "4a", 0, 0.3312, 0.767], ["F", "4a", 0, 0.4718, 0.3615]], "relaxed_in": "r²SCAN", "starting_structure": "a measured one from the Crystallography Open Database", "slab": {"atoms": 96, "thickness_A": 16.8, "surface_cell": {"a": 5.82, "b": 14.5, "gamma": 90.0}}}, "values": {"surface_energy_J_per_m2": 0.54, "ionisation_energy_eV": 6.52, "electron_affinity_eV": 1.08, "ionisation_energy_hse06_eV": 7.8, "electron_affinity_hse06_eV": 0.66, "gap_at_face_eV": 5.13, "filled_surface_states_above_valence_top_eV": 0.3, "tensile_surface_stress_averaged_over_directions_N_per_m": 0.8, "outer_atoms_move_out_from_slab_middle_A": {"F": {"least": -0.15, "greatest": 0.14}, "Ba": -0.12, "Zn": -0.13}}, "ground_state": {"method": "r²SCAN", "program": "dft", "energy_above_hull_meV_per_atom": 2, "magnetic_order": "none"}, "run_times": {"this_property": ["The learned potential PET-OMat, first guess at the structure, which DFT may not use (12 atoms): 10 s on 4 vCPUs (AMD EPYC).", "The learned potential PET-OMat, screening and relaxations of candidate slabs, 3 runs (at most 128 atoms): from 48 s (1 face) to 7.8 min (13 faces) on 16 vCPUs (AMD EPYC), summing to 9.7 min.", "r²SCAN relaxation in a fixed cell, 8 runs (cell with vacuum): from 14 s (24 atoms, 12 k-points, 7 steps) to 98 s (96 atoms, 6 k-points, 6 steps) on 16 vCPUs (AMD EPYC), summing to 5.2 min.", "r²SCAN single point, 9 runs: from 12 s (12 atoms, 72 k-points) to 62 s (36 atoms, 20 k-points, cell with vacuum) on 4 vCPUs (AMD EPYC), summing to 4.3 min.", "r²SCAN single point, 6 runs (cell with vacuum): from 17 s (36 atoms, 12 k-points) to 62 s (96 atoms, 8 k-points) on 16 vCPUs (AMD EPYC), summing to 3.5 min.", "r²SCAN single point with band energies, 4 runs (cell with vacuum): from 67 s (36 atoms, 20 k-points, bands at 33 k-points) to 3.4 min (96 atoms, 8 k-points, bands at 18 k-points) on 16 vCPUs (AMD EPYC), summing to 8.4 min.", "r²SCAN single point with band energies, 2 runs (12 atoms, bands at 1 k-point): 9 s (36 k-points) and 12 s (48 k-points) on 4 vCPUs (AMD EPYC).", "HSE06 single point with band energies (12 atoms, 36 k-points, bands at 3 k-points): 14 s on 16 vCPUs (AMD EPYC).", "HSE06 single point, 4 runs (cell with vacuum): from 2.3 min (24 atoms, 9 k-points) to 14 min (60 atoms, 3 k-points) on 16 vCPUs (AMD EPYC), summing to 33 min.", "Together these used 16 vCPU-hours.", "These runs were for 4 cuts of its faces together."]}}